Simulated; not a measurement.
{"formula": "SrRh2Ga9", "space_group": "P6/mmm", "property": "orbital make-up of the electronic states", "method": {"name": "r²SCAN, with Löwdin's projections of the states", "program": "our DFT code", "known_error": "In our tests on 61 crystals, our DFT code and VASP agreed within 0.05 eV on a centre and 1 point on a share nine times in ten, but another choice of orbitals often changes a share by 10 to 60% of itself, and typically moves a centre by 0.1 eV, or by 0.3 for an early metal's d and 0.7 for a metal's p."}, "notes": ["Our DFT code projects the states on free atoms' orbitals, made orthogonal by Löwdin's method, and our own script averages over energy, so counts and shares are approximate.", "A shell's centre is the mean energy of the middle 80% of its filled states, over all its element's atoms, and its marks are the means around their 10% and 90% points. Its count includes its share of the bonds, so a formally empty shell has one too.", "Energies are from the Fermi level, and states are counted down to −12 eV, or −17 for Ga 4s and Ga 4p. A shell may have gaps between its marks, so its centre is a mean and needn't be a level. Weight in a distant band can pull a mark far out, and the centre too.", "Densities of states are of both spins, and are converged to about 5%, except beside narrow peaks and in dips. Those at the Fermi level are averaged over about 0.1 eV, so beside a steep edge they take in its tail.", "The rest of the states lies in shells that aren't named, such as most elements' outer s, or in no orbital, as between the atoms. Most metals' empty p shells aren't projected on, so their neighbours' counts and shares take in part of that weight.", "The empty d shell of Sr is projected on for the shares, and not for the counts.", "The d shell of Sr is wide enough to take in part of the neighbours' states, so its weight at the Fermi level can be too high."], "structure": {"cell": {"a": 8.088, "c": 3.912}, "sites": [["Sr", "1a", 0, 0, 0], ["Rh", "2c", "1/3", "2/3", 0], ["Ga", "3f", 0.5, 0, 0], ["Ga", "6m", 0.2039, 0.4078, 0.5]], "relaxed_in": "r²SCAN", "starting_structure": "a calculated one from the Alexandria database"}, "values": {"filled_shells": {"Rh 4d": {"electrons_per_atom": 8.3, "centre_eV": -3.78, "lower_mark_eV": -5.8, "upper_mark_eV": -1.8}, "Ga 4s": {"electrons_per_atom": 1.1, "centre_eV": -6.75, "lower_mark_eV": -10.1, "upper_mark_eV": -2.8}, "Ga 4p": {"electrons_per_atom": 2.1, "centre_eV": -3.93, "lower_mark_eV": -8.7, "upper_mark_eV": -1.0}}, "states_at_the_fermi_level_per_eV_per_atom": 0.14, "mean_states_per_eV_per_atom_in_ranges_from_the_fermi_level": {"−1.5 to 0 eV": 0.29, "−0.3 to 0 eV": 0.15, "0 to 0.3 eV": 0.21, "0 to 1.5 eV": 0.36}, "shares_at_the_fermi_level_percent": {"Ga 4p": 61, "Rh 4d": 15, "Ga 4s": 12, "Sr 4d": 9, "the rest": 3}, "states_at_the_fermi_level_per_eV_per_atom_of_its_element": {"Sr 4d": 0.15, "Rh 4d": 0.13, "Ga 4s": 0.022, "Ga 4p": 0.11}}, "ground_state": {"method": "r²SCAN", "program": "our DFT code", "energy_above_hull_meV_per_atom": 37, "magnetic_order": "none"}, "notes_on_the_results": {"notes": ["Within 1.5 eV of the Fermi level the density of states, per eV and atom and averaged over about 0.1 eV, is highest (0.51) at −1.40 eV. Within 1.5 eV of the Fermi level it is lowest (0.14) at the Fermi level."]}, "run_times": {"this_property": ["Our DFT code, r²SCAN single point with density of states, 2 runs (12 atoms, 225 k-points, 1,700-point k-mesh for the density of states): 17 to 19 s each on 16 vCPUs (AMD EPYC).", "Of these, the runs added for the analysis of the shells (methods run: r²SCAN) used 5.1 vCPU-minutes.", "Of these, the runs added for the analysis of the Fermi level (methods run: r²SCAN) used 4.5 vCPU-minutes.", "A calculation may also rest on runs that weren't added for it."]}}